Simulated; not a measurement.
{"formula": "ScZrRhZn", "space_group": "F-43m", "property": "plasma frequency and Fermi velocity", "method": {"name": "r²SCAN", "program": "The DFT code and BoltzTraP2 26.3.1", "known_error": "In our tests on 28 metals, its plasma frequencies missed the measured ones by 13% in the median and were mostly too high, most of all in the magnets Fe and FeSn, at 1.7 and 2.6 times the measured."}, "notes": ["BoltzTraP2 interpolated the bands from 256 irreducible k-points. The sums over the Fermi surface are at 300 K, without spin–orbit coupling. The plasma frequency is Drude's, unscreened. All electrons are taken to have one mean free path λ, which isn't calculated. Correlations that make electrons heavier are left out."], "structure": {"cell": {"a": 6.581}, "sites": [["Sc", "4a", 0, 0, 0], ["Zr", "4b", 0.5, 0.5, 0.5], ["Rh", "4c", 0.25, 0.25, 0.25], ["Zn", "4d", 0.75, 0.75, 0.75]], "relaxed_in": "r²SCAN", "starting_structure": "a calculated one from the Alexandria database"}, "values": {"plasma_frequency_eV": 3.5, "rms_fermi_velocity_1e5_m_per_s": 3.5, "resistivity_times_mean_free_path_1e-16_ohm_m2": 15.5}, "ground_state": {"method": "r²SCAN", "program": "dft", "energy_above_hull_meV_per_atom": 91, "magnetic_order": "none"}, "notes_on_the_results": {"notes": ["On their own k-mesh, these sums have 0.68 states per eV and atom at the Fermi level."]}, "run_times": {"this_property": ["r²SCAN single point with band energies, 5 runs (4 atoms, 9×9×9 k-mesh): from 6 s (bands at 45 k-points) to 31 s (bands at 320 k-points) on 4 vCPUs (Intel Xeon), summing to 79 s.", "BoltzTraP2, band interpolation and Boltzmann transport, 3 runs (4 atoms, 4 bands): from 6 s (104 irreducible k-points) to 7 s (256 irreducible k-points) on 4 vCPUs (AMD EPYC), summing to 20 s.", "Together these used 6.6 vCPU-minutes."]}}